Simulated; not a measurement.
{"formula": "WFe4Pt", "space_group": "F-43m", "property": "magnetocrystalline anisotropy and orbital moments", "method": {"name": "r²SCAN with spin–orbit coupling, by second variation with a local stand-in for r²SCAN's exchange–correlation kernel in the spins' response", "program": "dft", "known_error": "We haven't tested its orbital moments against measurements."}, "notes": ["Orbital moments are means over a site's atoms, within atomic spheres, in second variation, and positive where parallel to the atom's spin.", "The finest k-mesh has 512 points, with 54 empty bands and a smearing of 0.1 eV.", "The remaining notes are on the crystal's structure and ground state.", "r²SCAN puts the magnetic metals Cr, Fe and Co too low in energy beside many of their compounds, so one that has been made can seem unstable, most of all where that element is among its competing phases.", "The magnetic orders were compared without spin–orbit coupling, which is strong on W, and can change which is lowest.", "r²SCAN can give a metal moments that are too large, or that the real one lacks, and can choose the wrong order."], "values": {"anisotropy_constant_MJ_per_m3": null, "spin_magnetisation_T": 1.33, "orbital_moments_μB": {"spins along a": {"W": -0.042, "Fe": 0.066, "Pt": 0.036}}}, "structure": {"cell": {"a": 6.724}, "sites": [["W", "4a", 0, 0, 0], ["Fe", "16e", 0.6258, 0.6258, 0.6258], ["Pt", "4c", 0.25, 0.25, 0.25]], "relaxed_in": "r²SCAN", "starting_structure": "a calculated one from the Alexandria database"}, "ground_state": {"method": "r²SCAN", "program": "dft", "energy_above_hull_meV_per_atom": 148, "magnetic_order": "ferrimagnetic"}, "notes_on_the_results": {"notes": ["Spin–orbit coupling is added to the collinear state by second variation. In r²SCAN the spin moments within atomic spheres are W −1.03, Fe 2.53, Pt 0.13 μB.", "The crystal and its order are cubic, so to second order in the coupling no direction is favoured. The fourth-order constant that is left isn't calculated. In a metal it is usually some hundredths of a MJ/m³, but can be much more where an atom has a large orbital moment."]}, "run_times": {"this_property": ["r²SCAN single point with force-theorem magnetic anisotropy (6 atoms, 8×8×8 k-mesh, spin-polarised): 43 s on 4 vCPUs (AMD EPYC)."]}}